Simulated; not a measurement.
{"formula": "LiSmO2", "space_group": "P2_1/c", "property": "dielectric response", "method": {"name": "r²SCAN perturbation theory, at 0 K", "program": "our DFT code", "known_error": "In our tests against measurements, in r²SCAN, electronic permittivities of main-group and closed-shell compounds were typically 4% too high (65 crystals), and static ones under 20 were 4% off (85, mostly measured at room temperature); in oxides with 4f in the core, three electronic ones were within 7% and four static ones under 30 were 1 to 22% off."}, "notes": ["The indices and the reflectance, at normal incidence, hold well below the gap and above the vibrations, and the polarisability is by Clausius and Mossotti's relation. A single permittivity is a mean over directions, and the single index and the reflectance follow from the mean electronic permittivity. The principal indices are listed lowest first, and the birefringence is their spread.", "Tensors have x along a and y in the plane of a and b, and a Born tensor is that of the atom at its site's listed position, with a row for each direction of the field. An element's sites are numbered in the structure's order.", "The listed frequencies are harmonic, at Γ and transverse, with each degenerate set given once. Stability away from Γ wasn't calculated.", "The remaining notes are on the crystal's structure and ground state.", "Sm is calculated as trivalent, with its 4f electrons held in the core, so their moment and levels are left out. Its PAW file is pslibrary's, regenerated with an added f projector that was set by agreement with VASP.", "Sm's empty 4f level may really lie below the conduction band, and narrow the gap.", "The gap in r²SCAN is usually too narrow, unless a real 4f level lies inside it."], "caution": "The crystal's structure or ground state is in some doubt; see the notes after the results.", "structure": {"cell": {"a": 5.686, "b": 5.995, "c": 5.675, "beta": 102.68}, "sites": [["Li", "4e", 0.1629, 0.1394, 0.1775], ["Sm", "4e", 0.2985, 0.5699, 0.1959], ["O", "4e", 0.072, 0.6331, 0.7956], ["O", "4e", 0.4143, 0.2387, 0.9835]], "relaxed_in": "r²SCAN", "starting_structure": "a calculated one from the Materials Project"}, "values": {"static_permittivity": 17.6, "electronic_permittivity": 4.04, "ionic_permittivity": 13.5, "refractive_index": 2.01, "principal_refractive_indices": [1.999, 2.011, 2.021], "birefringence": 0.022, "reflectance_below_the_gap": 0.113, "electronic_polarisability_Å3_per_formula_unit": 5.67, "static_permittivity_tensor": [[17.0, 0, 3.2], [0, 14.9, 0], [3.2, 0, 20.9]], "electronic_permittivity_tensor": [[4.02, 0, 0.02], [0, 4.09, 0], [0.02, 0, 4.02]], "born_charges_e": [{"site": "Li", "mean": 1.0, "tensor": [[1.02, 0.03, 0.05], [0.06, 0.93, -0.02], [0.04, -0.03, 1.04]]}, {"site": "Sm", "mean": 3.84, "tensor": [[3.8, -0.2, 0.04], [0.05, 3.94, 0.07], [0.07, 0.18, 3.77]]}, {"site": "O1", "mean": -2.4, "tensor": [[-2.59, -0.54, -0.1], [-0.65, -2.31, 0.32], [-0.1, 0.26, -2.29]]}, {"site": "O2", "mean": -2.44, "tensor": [[-2.23, -0.02, 0.02], [-0.01, -2.56, -0.12], [-0.01, -0.17, -2.53]]}], "infrared_active_frequencies_cm-1": [111, 142, 174, 196, 223, 251, 269, 271, 283, 295, 328, 352, 373, 396, 448, 480, 496, 538, 549, 595, 601], "permittivity_that_each_adds": [0.04, 0.0, 1.65, 1.18, 0.1, 2.76, 1.94, 2.91, 0.88, 1.02, 0.09, 0.04, 0.09, 0.04, 0.3, 0.08, 0.04, 0.0, 0.11, 0.25, 0.02], "other_optical_frequencies_cm-1": [110, 122, 130, 130, 155, 161, 207, 265, 267, 296, 321, 331, 364, 376, 384, 385, 441, 461, 470, 499, 511, 551, 602, 603], "highest_polar_longitudinal_frequency_cm-1": 694}, "ground_state": {"method": "r²SCAN", "program": "our DFT code", "energy_above_hull_meV_per_atom": 0, "magnetic_order_without_4f_moments": "none"}, "notes_on_the_results": {"notes": ["Of the 13.5 that the ions add to the mean permittivity, 2.91 comes from the vibration at 271 cm⁻¹ (kinetic energy 73% O and 20% Sm), 2.76 from that at 251 cm⁻¹ (83% O and 16% Sm) and 1.94 from that at 269 cm⁻¹ (81% O and 14% Sm). The lowest vibration that adds 0.1 or more is at 174 cm⁻¹ (56% Sm and 40% Li), and adds 1.65. The polar vibrations' mean frequency, weighted by what each adds and taken over inverse squares, is 245 cm⁻¹.", "The lowest optical vibration's kinetic energy is 83% Sm and 13% Li, and the highest one's 75% Li and 23% O.", "The structure's symmetry forbids piezoelectricity.", "The remaining notes are on the crystal's structure and ground state.", "Only estimates put some other structures of this formula higher, so one may still be lower. They rest partly on a stored DFT result in VASP's r²SCAN, shifted by a fit to the scale of our DFT code's r²SCAN, and partly on a structure that a learned potential relaxed, and DFT didn't."]}, "run_times": {"this_property": ["Our DFT code, r²SCAN DFPT Γ-point phonons, permittivity and Born charges with their ground state (16 atoms, 48 k-points, 4×4×4 k-mesh for the field's response in a reduced basis, 128-point k-mesh for the sum of the electric susceptibility): 4.2 min on 16 vCPUs (AMD EPYC)."]}}